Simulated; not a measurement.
{"formula": "CsSbSe2", "space_group": "P2_1/c", "property": "orbital make-up of the electronic states", "method": {"name": "r²SCAN+rVV10, with Löwdin's projections of the states", "program": "our DFT code", "known_error": "In our tests on 61 crystals, our DFT code and VASP agreed within 0.05 eV on a centre and 1 point on a share nine times in ten, but another choice of orbitals often changes a share by 10 to 60% of itself, and typically moves a centre by 0.1 eV, or by 0.3 for an early metal's d and 0.7 for a metal's p."}, "notes": ["Our DFT code projects the states on free atoms' orbitals, made orthogonal by Löwdin's method, and our own script averages over energy, so counts and shares are approximate.", "A shell's centre is the mean energy of the middle 80% of its filled states, over all its element's atoms, and its marks are the means around their 10% and 90% points. Its count includes its share of the bonds, so a formally empty shell has one too.", "Energies are from the valence-band top, and states are counted down to −17 eV. A shell may have gaps between its marks, so its centre is a mean and needn't be a level. Weight in a distant band can pull a mark far out, and the centre too.", "The shares of the highest filled and the lowest empty state are means over any states that are degenerate with them. Those within 0.3 eV can differ, since a flatter band nearby can outweigh that state.", "The rest of the states lies in shells that aren't named, such as most elements' outer s, or in no orbital, as between the atoms. Most metals' empty p shells aren't projected on, so their neighbours' counts and shares take in part of that weight.", "The empty d shell of Cs isn't projected on, so the other atoms' shares take in part of that weight.", "These states are calculated without spin–orbit coupling, which would split Cs 5p, Sb 5p and Se 4p.", "The remaining notes are on the crystal's structure and ground state.", "A measured crystal that otherwise matches it is reported with a distortion to a lower symmetry, which the calculated one lacks.", "The gap in r²SCAN+rVV10 is typically 20 to 30% too narrow, by our tests."], "values": {"filled_shells": {"Cs 5p": {"electrons_per_atom": 6.0, "centre_eV": -8.2, "lower_mark_eV": -8.5, "upper_mark_eV": -7.9}, "Sb 5s": {"electrons_per_atom": 1.8, "centre_eV": -8.43, "lower_mark_eV": -13.2, "upper_mark_eV": -2.0}, "Sb 5p": {"electrons_per_atom": 2.6, "centre_eV": null, "lower_mark_eV": null, "upper_mark_eV": -1.4}, "Se 4p": {"electrons_per_atom": 4.7, "centre_eV": -1.85, "lower_mark_eV": -4.8, "upper_mark_eV": -0.4}}, "shares_within_0.3_eV_of_the_valence_band_top_percent": {"Se 4p": 76, "Sb 5p": 11, "Sb 5s": 9, "the rest": 4}, "shares_within_0.3_eV_of_the_conduction_band_bottom_percent": {"Sb 5p": 39, "Se 4p": 33, "Sb 5s": 9, "the rest": 19}, "shares_of_the_highest_filled_state_percent": {"Se 4p": 75, "Sb 5p": 14, "Sb 5s": 8, "the rest": 3}, "shares_of_the_lowest_empty_state_percent": {"Sb 5p": 40, "Se 4p": 28, "Sb 5s": 9, "the rest": 22}}, "structure": {"cell": {"a": 7.569, "b": 10.193, "c": 7.477, "beta": 102.74}, "sites": [["Cs", "4e", 0.1655, 0.5614, 0.2881], ["Sb", "4e", 0.4096, 0.1692, 0.369], ["Se", "4e", 0.1725, 0.2477, 0.5453], ["Se", "4e", 0.3233, 0.5699, 0.7964]], "relaxed_in": "r²SCAN+rVV10", "starting_structure": "a measured one from the Crystallography Open Database"}, "ground_state": {"method": "r²SCAN+rVV10", "program": "our DFT code", "energy_above_hull_meV_per_atom": 0, "magnetic_order": "none"}, "notes_on_the_results": {"notes": ["Part of Sb 5p lies far down, among the s bands, which pull its lower mark down to −10.4 eV, and can pull its centre too, which comes out at −3.61 eV, so neither is given as a value.", "The highest energy at which Cs 5p holds most of the states is −7.86 eV, with no empty range between that and the next filled states.", "The remaining notes are on the crystal's structure and ground state.", "The crystal's relaxation began in space group P2_1/c with 32 atoms in the primitive cell, and ended within 0.03 Å of a smaller cell in that group."]}, "run_times": {"this_property": ["Our DFT code, r²SCAN+rVV10 single point with density of states (16 atoms, 48 k-points, 384-point k-mesh for the density of states): 54 s on 16 vCPUs (AMD EPYC)."]}}